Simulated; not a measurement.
{"series": "The size of Cd on a site in metals", "what_changes": "the host", "about": "These values are gathered from the members' own records, and the series may have further members that aren't given here. A pair of members is compared in the methods that have both. The methods disagree on it if two put it in opposite orders, each by more than any stated margin, and it's otherwise too close to tell if one is within that margin. Signs are counted likewise. A percentage is null where the mean size is within the margin. Agreement between methods doesn't show that they're right.", "quantities": [{"quantity": "the relaxation volume, in Å³", "methods_and_checks": ["Plane-wave PAW DFT, from supercells' stresses, with each method on its own lattice. On about 4×4×4 k-points the main method (PBEsol, or RPBE in Fe, Co and Ni) missed 63 measured volumes of solutes and vacancies in elemental metals by just over 25% of their mean size on average, with every clear sign right, which narrowly fails a mark that was set beforehand. It was worst in iron and for both vacancies that were checked, whose contractions came out about twice the measured ones. No compound was checked. The series' departures from straight lines depend on the k-mesh, and are unsure."], "members": [{"member": "bcc Fe", "RPBE": 11.9, "PBEsol": 7.3}, {"member": "bcc Mo", "PBEsol": 2.8, "r²SCAN": 3.0, "RPBE": 3.6}, {"member": "bcc Nb", "PBEsol": 1.7, "r²SCAN": 1.9, "RPBE": 2.6}, {"member": "bcc Ta", "PBEsol": 1.6, "r²SCAN": 1.7, "RPBE": 2.3}, {"member": "bcc W", "RPBE": 3.1}, {"member": "fcc Ag", "note": "In this host even 6×6×6 k-points leave a solute's relaxation volume somewhat uncertain."}, {"member": "fcc Al", "PBEsol": 6.0, "r²SCAN": 7.0, "RPBE": 7.8}, {"member": "fcc Au", "PBEsol": 1.8, "r²SCAN": 1.8, "RPBE": 2.4}, {"member": "fcc Co", "RPBE": 8.9, "PBEsol": 7.7}, {"member": "fcc Cu", "PBEsol": 8.1, "r²SCAN": 8.5, "RPBE": 9.3}, {"member": "fcc Ir", "PBEsol": 3.7, "r²SCAN": 3.9, "RPBE": 4.4}, {"member": "fcc Ni", "RPBE": 8.8, "PBEsol": 7.8}, {"member": "fcc Pt", "PBEsol": 2.6, "RPBE": 3.4}, {"member": "fcc Rh", "PBEsol": 4.5, "r²SCAN": 4.8, "RPBE": 5.4}, {"member": "hcp Co", "RPBE": 8.8, "PBEsol": 7.7}, {"member": "hcp Ru", "PBEsol": 4.6, "r²SCAN": 4.9, "RPBE": 5.5}, {"member": "hcp Ti", "RPBE": 3.2}]}]}